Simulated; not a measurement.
{"formula": "Li2CdGeS4", "space_group": "Pmn2_1", "property": "relaxed structure and ground state", "method": {"name": "LAK", "program": "VASP 6.6.1", "in_general": "The crystal is relaxed with density functional theory in VASP, a plane-wave PAW code, using LAK, a meta-GGA functional, with spin. DFT starts from a learned potential's guess (PET-MAD or PET-OMat) where that lies near the starting structure, and from the starting structure too where the guess goes far. A few collinear magnetic orders are tried wherever a moment survives, and the relaxation keeps the starting symmetry unless such an order lowers it. All this is at 0 K, for perfectly ordered crystals, without zero-point energy, spin–orbit coupling, a Hubbard U or long-range dispersion forces. VASP gives the energies, forces and stresses, and our own optimiser moves the atoms and the cell, with the stress corrected for the finite cutoff."}, "values": {"volume_Å3_per_atom": 21.8, "density_g_per_cm3": 3.11, "formation_energy_eV_per_atom": -1.056, "band_gap_eV": 3.02, "least_direct_gap_eV": 3.02, "magnetic_order": "none"}, "structure": {"cell": {"a": 7.874, "b": 6.867, "c": 6.452}, "sites": [["Li", "4b", 0.2464, 0.1716, 0], ["Cd", "2a", 0, 0.3476, 0.4984], ["Ge", "2a", 0, 0.6759, 1.0013], ["S", "2a", 0, 0.3644, 0.9006], ["S", "2a", 0, 0.6947, 0.3474], ["S", "4b", 0.2273, 0.8341, 0.8783]], "relaxed_in": "LAK", "starting_structure": "a measured one from the Crystallography Open Database", "before_relaxation": {"space_group": "Pmn2_1", "cell": {"a": 7.737, "b": 6.85, "c": 6.369}, "sites": [["Li", "4b", 0.2454, 0.1689, 0], ["Cd", "2a", 0, 0.3525, 0.4947], ["Ge", "2a", 0, 0.6739, 0.9981], ["S", "2a", 0, 0.3659, 0.8947], ["S", "2a", 0, 0.6928, 0.3441], ["S", "4b", 0.2293, 0.8313, 0.8768]]}}, "measured": ["Measured at an unlisted temperature: a = 7.737 Å, b = 6.850 Å and c = 6.369 Å (Lekse et al., Inorganic Chemistry, 2009; COD 4302973). The relaxed volume is 3.4% larger. In the measured cell, the relaxed fractional coordinates put every atom within 0.04 Å of its measured place."], "notes_on_the_results": {"notes": ["Relaxed Li₂CdGeS₄: space group Pmn2_1, 16 atoms in the primitive cell, 21.80 Å³ per atom, 3.11 g/cm³", "Neighbours: Li has 4 S (1 at 2.41, 1 at 2.43 and 2 at 2.45 Å) [LiS₄ tetrahedron, angles 106 to 112°]. Cd has 4 S (1 at 2.58 and 3 at 2.60 Å) [CdS₄ tetrahedron]. Ge has 4 S at 2.24 Å [GeS₄ tetrahedron]. S1 has 1 Ge at 2.24 Å, 2 Li at 2.43 Å and 1 Cd at 2.60 Å. S2 has 1 Ge at 2.24 Å, 2 Li at 2.41 Å and 1 Cd at 2.58 Å. S3 has 1 Ge at 2.24 Å, 2 Li at 2.45 Å and 1 Cd at 2.60 Å. The shortest Li–Cd distance is 3.86 Å, Li–Li 3.88 Å, Li–Ge 3.92 Å and Cd–Ge 3.92 Å.", "Formation energy: −1.056 eV per atom, from bcc Li (space group Im-3m), hcp Cd (space group P6_3/mmc), Ge (space group Fd-3m) and orthorhombic S₈ (space group Fddd).", "Magnetism: no moments survive from a start with parallel spins.", "Band gap (LAK): 3.02 eV, direct, at Γ."]}, "run_times": {"this_calculation": ["VASP, LAK single point (16 atoms, 3×3×3 k-mesh, spin-polarised, light settings): 5.5 min on 4 vCPUs (AMD EPYC).", "VASP, LAK single point (16 atoms, 72 k-points): 3.0 min on 16 vCPUs (AMD EPYC).", "The learned potential PET-OMat, finite-difference Hessian to precondition DFT's relaxation (16 atoms): 12 s on 4 vCPUs (Intel Xeon).", "VASP, LAK relaxation (16 atoms, 3×3×3 k-mesh, 5 steps): 8.1 min on 16 vCPUs (AMD EPYC).", "VASP, LAK single point with band energies (16 atoms, 36 k-points, bands at 59 k-points): 9.2 min on 16 vCPUs (AMD EPYC).", "Together these used 5.8 vCPU-hours."]}}